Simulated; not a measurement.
{"formula": "CeYAl2O6", "space_group": "Imm2", "property": "refractive index and optical absorption", "method": {"name": "r²SCAN+U by independent particles, moved to HSE06's gap, without excitons, local fields, phonons or spin–orbit coupling", "program": "dft", "known_error": "We have no test on magnets, and in our tests on 54 other crystals with direct gaps over 1.2 eV, it missed the refractive index measured below the gap by 3% on average."}, "notes": ["In a magnet one shift for all transitions is crude, and those within an ion's own shell, which colour many such crystals, are missing. Its magnetic order, with its orbitals, has less symmetry than the given structure, and so adds to any difference between polarisations. Domains, or warmth, would average that part out. r²SCAN+U misplaces the f levels of Ce, so the transitions from or to them are unreliable.", "Spin–orbit coupling, which is left out, splits a partly filled f shell, and may change the gap and this spectrum markedly.", "The onsets share the error of HSE06's gap. We have no test on such magnets, and in our tests on 44 magnetic insulators of 3d metals HSE06 missed the measured gap by 0.7 eV on average.", "The remaining notes are on the crystal's structure and ground state.", "In our tests on UO₂, CeO₂ and CeF₃, the gap in r²SCAN+U was about 1 to 3 eV too narrow (against the measured gaps in Chen and Kaltsoyannis, J. Phys. Chem. C 126, 11426, 2022; Lukens et al., Chemical Science, 2023; and Itoh et al., Journal of Luminescence, 2009).", "r²SCAN+U can choose the wrong magnetic order, or give one to a crystal that really has none."], "caution": "Some of these results are doubtful; see the notes after them.", "structure": {"cell": {"a": 5.287, "b": 7.466, "c": 5.305}, "sites": [["Ce", "2a", 0, 0, 0], ["Y", "2b", 0, 0.5, 0.0154], ["Al", "4d", 0, 0.2498, 0.5019], ["O", "2a", 0, 0, 0.4402], ["O", "2b", 0, 0.5, 0.5841], ["O", "8e", 0.2425, 0.2888, 0.2431]], "relaxed_in": "r²SCAN+U (U = 1 eV on Ce)", "starting_structure": "a guess, made by putting other elements into another crystal's structure, and relaxing or resizing it with learned potentials"}, "values": {"refractive_index_at_long_wavelengths": 1.94, "electronic_permittivity": 3.76, "refractive_index_at_589_nm": 1.96, "refractive_index_at_589_nm_by_polarisation": {"along a": 1.96, "along b": 1.95, "along c": 1.99}, "birefringence_at_long_wavelengths": 0.036, "birefringence_at_589_nm": 0.037, "abbe_number": 54, "onset_of_direct_absorption_at_1_per_μm_eV": 4.35, "onset_above_band_gap_eV": 0.85, "onset_of_direct_absorption_at_10_per_μm_eV": 7.1, "direct_absorption_at_589_nm_per_μm": 0, "efficiency_of_an_ideal_solar_cell_0.5_μm_thick_by_direct_absorption_percent": 0.4}, "ground_state": {"method": "r²SCAN+U", "program": "dft", "energy_above_hull_meV_per_atom": 25, "magnetic_order": "ferromagnetic", "kind_of_order_is_decided_in_this_method": false}, "notes_on_the_results": {"notes": ["Every transition is moved up by 1.65 eV, which makes the least direct gap 3.50 eV, as in HSE06. That is also its band gap.", "The transition across r²SCAN+U's least direct gap, at Γ, is weak: its Kane energy 2|p|²/m is 0.05 eV, as a mean over polarisations (0.00 along a, 0.12 along b and 0.04 along c). No transition at that point up to 3.0 eV higher has a mean Kane energy of 1 eV.", "Direct absorption that is under 1 per μm, but can still matter in a thick piece, begins at the least direct gap of 3.50 eV.", "Some polarisation reaches 1 per μm at 3.57 eV, but from 3.72 to 3.94 eV none does, and only at 5.72 eV do they all. By axis, it is first reached at 4.33 eV along a, 3.59 eV along b and 4.54 eV along c. In between, the strongest absorption falls back to 0.03 per μm, at 3.84 eV.", "The order of its spins splits polarisations that the given structure makes alike, so the spread of the onsets is unsure, and the birefringence may owe something to that order.", "A weaker band lies below the main absorption, and the onset at 1 per μm may be either's.", "The remaining notes are on the crystal's structure and ground state.", "The magnetic order is undecided, since the lowest states are too close to rank with confidence.", "The gap depends on the order: in r²SCAN+U and on the same k-points, another state, with opposed spins and no net moment, has a gap that is 0.09 eV wider."]}, "run_times": {"this_property": ["HSE06 single point with band energies (10 atoms, 4×4×4 k-mesh, bands at 4 k-points, spin-polarised): 43 s on 16 vCPUs (AMD EPYC).", "r²SCAN+U single point with independent-particle optics, 2 runs (10 atoms, 384 k-points, spin-polarised): 56 s (1 k-point for the optics, 31 empty bands) and 4.6 min (43 empty bands, k·p interpolation between the k-points) on 16 vCPUs (Intel Xeon).", "Together these used 99 vCPU-minutes."]}}